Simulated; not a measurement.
{"formula": "TiV5Cr6", "space_group": "Immm", "property": "electric field gradients and quadrupole couplings", "method": {"name": "r²SCAN", "program": "dft", "known_error": "In our tests on 74 crystals, none a known magnet or with a U, 83 quadrupole couplings lay typically 10% from the measured ones, but small ones can be far off, and in four salts with nearly degenerate d orbitals Fe's Mössbauer splittings were mostly 1.6 to 3 times too large."}, "notes": ["The gradients are for atoms at rest. Vzz is the tensor's principal value of largest size. A coupling is the size of eQVzz/h, for the isotope's tabulated quadrupole moment Q (Stone, IAEA, INDC(NDS)-0833, 2021). A site's number counts its element's sites in the structure's order.", "The gradients are those of the magnetic state, whose order, uneven filling of the orbitals or slight distortion can give a site a gradient or an asymmetry that the structure's symmetry forbids. Where it makes a site's atoms differ, the largest is given. An NQR line leaves out the hyperfine field of that order, which would split it.", "The remaining notes are on the crystal's structure and ground state.", "r²SCAN puts the magnetic metals Cr, Fe and Co too low in energy beside many of their compounds, so one that has been made can seem unstable, most of all where that element is among its competing phases.", "r²SCAN can give a metal moments that are too large, or that the real one lacks, and can choose the wrong order."], "caution": "Some of these results are doubtful; see the notes after them.", "values": {"sites": {"Ti": {"Vzz_1e21_V_per_m2": -0.39, "asymmetry": 0.25, "isotope": "49Ti", "quadrupole_coupling_size_MHz": 2.31, "highest_NQR_line_MHz": 0.493}, "V1": {"Vzz_1e21_V_per_m2": -0.45, "asymmetry": 0.1, "Vzz_axis": "along a", "isotope": "51V", "quadrupole_coupling_size_MHz": 0.567, "highest_NQR_line_MHz": 0.121}, "V2": {"Vzz_1e21_V_per_m2": 0.25, "asymmetry": 0.53, "Vzz_axis": "along c", "isotope": "51V", "quadrupole_coupling_size_MHz": 0.32, "highest_NQR_line_MHz": 0.066}, "V3": {"Vzz_1e21_V_per_m2": 0.15, "asymmetry": 0.04, "Vzz_axis": "along a", "isotope": "51V", "quadrupole_coupling_size_MHz": 0.187, "highest_NQR_line_MHz": 0.04}, "Cr1": {"Vzz_1e21_V_per_m2": 1.23, "asymmetry": 0.71, "isotope": "53Cr", "quadrupole_coupling_size_MHz": 4.45, "highest_NQR_line_MHz": 2.41}, "Cr2": {"Vzz_1e21_V_per_m2": 0.94, "asymmetry": 0.41, "isotope": "53Cr", "quadrupole_coupling_size_MHz": 3.42, "highest_NQR_line_MHz": 1.76}}}, "structure": {"cell": {"a": 4.201, "b": 5.967, "c": 12.654}, "sites": [["Ti", "2a", 0, 0, 0], ["V", "2d", 0.5, 0, 0.5], ["V", "4i", 0, 0, 0.3331], ["V", "4j", 0.5, 0, 0.1647], ["Cr", "4h", 0, 0.2409, 0.5], ["Cr", "8l", 0, 0.2537, 0.1696]], "relaxed_in": "r²SCAN", "starting_structure": "a calculated one from the Alexandria database"}, "ground_state": {"method": "r²SCAN", "program": "dft", "energy_above_hull_meV_per_atom": 44, "magnetic_order": "ferrimagnetic"}, "notes_on_the_results": {"notes": ["At V2, a coarser mesh of k-points changes the gradient by 11%.", "At V3, a coarser mesh of k-points changes the gradient by 23%.", "By Löwdin's projections, V1's d orbitals hold 3.93 electrons, and dxy + dx²−y² − (dxz + dyz)/2 − dz² is −0.03, with z along the axis of Vzz; V2's d orbitals hold 3.94 electrons, and dxy + dx²−y² − (dxz + dyz)/2 − dz² is +0.02, with z along the axis of Vzz; V3's d orbitals hold 3.93 electrons, and dxy + dx²−y² − (dxz + dyz)/2 − dz² is 0.00, with z along the axis of Vzz. These counts move charge from anions to cations, so they compare only between sites with like neighbours, and to about 0.03 electron. A positive imbalance makes Vzz more positive, but uneven p orbitals, which aren't counted, often outweigh it.", "At Ti, Cr1 and Cr2, a coarser mesh of k-points may change the gradient by up to a quarter, or by 0.04 × 10²¹ V/m² where it is small."]}, "run_times": {"this_property": ["r²SCAN single point with electric field gradients, 2 runs (12 atoms, spin-polarised): 35 s (540 k-points) and 77 s (1,125 k-points) on 16 vCPUs (AMD EPYC).", "r²SCAN single point (12 atoms, 540 k-points, spin-polarised): 48 s on 16 vCPUs (AMD EPYC).", "Together these used 43 vCPU-minutes."]}}